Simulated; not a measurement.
{"formula": "Y3Fe2B2N3", "space_group": "I4/mmm", "property": "magnetic ground state among collinear orders", "method": {"name": "r²SCAN", "program": "dft", "known_error": "On metals of V to Ni other than oxides and halides in our tests, it told rightly whether a magnet has a net moment or is an antiferromagnet in 82 of 96, made strong magnets' net moments 14% too large on average, and gave moments to 13 of 22 that have no magnetic order. Its competing phases and elements may have used any of our builds. Put on one zero, their energies agreed within 0.13 meV per atom in nine of ten, but about one magnetic run in fifty ended in another state."}, "notes": ["The moments are spins alone, and a site's is that within a sphere whose radius is about 0.4 of its atom's shortest bond.", "A label such as Y2 counts that element's sites, in the structure's order.", "Moments that are too large can reverse the polarisation's sign, as they do in iron.", "In our tests r²SCAN made most magnetic metals' net moments too large, a few by over half. A weak moment can be several times too large, and even a large one may not be real."], "caution": "Some of these results are doubtful; see the notes after them.", "values": {"magnetic_order": "ferromagnetic", "kind_of_order_is_decided_in_this_method": false, "net_moment_μB_per_formula_unit": 3.22, "magnetisation_T": 0.31, "site_moments_μB": {"Y2": -0.03, "Fe": 1.91, "B": -0.05}, "spin_polarisation_at_fermi_level_percent": -5, "list_of_orders": [{"order": "parallel spins", "energy_meV_per_magnetic_atom": 0}, {"order": "spins opposed in none of the Fe–Fe pairs at 2.43 Å and all at 10.29 Å", "energy_meV_per_magnetic_atom": 0.3}, {"order": "spins opposed in 1/4 of the Fe–Fe pairs at 2.43 Å and all at 10.29 Å", "energy_meV_per_magnetic_atom": 59}, {"order": "spins opposed in half of the Fe–Fe pairs at 2.43 Å and half at 10.29 Å", "energy_meV_per_magnetic_atom": 115}, {"order": "spins opposed in all of the Fe–Fe pairs at 2.43 Å and none at 10.29 Å", "energy_meV_per_magnetic_atom": 299}]}, "structure": {"cell": {"a": 3.441, "c": 20.58}, "sites": [["Y", "2a", 0, 0, 0], ["Y", "4e", 0, 0, 0.3779], ["Fe", "4d", 0, 0.5, 0.25], ["B", "4e", 0, 0, 0.1852], ["N", "2b", 0, 0, 0.5], ["N", "4e", 0, 0, 0.114]], "relaxed_in": "r²SCAN", "starting_structure": "a calculated one from the Alexandria database"}, "ground_state": {"method": "r²SCAN", "program": "dft", "energy_above_hull_meV_per_atom": 29}, "notes_on_the_results": {"notes": ["By their coarse meshes of k-points, the list's energies can be several meV off.", "The polarisation is averaged over about 0.1 eV, and is negative since it favours the minority spin.", "The magnetic order is undecided, since the lowest states are too close to rank with confidence. One of them has opposed spins and no net moment, and the values are for another.", "This is the lowest state found from 14 collinear starts. The list's distances and energies, per Fe, are from rougher runs with fewer k-points, on the structure relaxed from parallel spins. With the full k-points, and relaxed only where that promised a gain, the best other state lies 0.4 meV per Fe higher. The list leaves out further states, from +126 up."]}}